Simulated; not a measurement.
{"formula": "LiGa(SeO3)2", "space_group": "I-42d", "property": "refractive index and optical absorption", "method": {"name": "r²SCAN by independent particles, moved to HSE06's gap, without excitons, local fields, phonons or spin–orbit coupling", "program": "dft", "known_error": "In our tests on 54 crystals with direct gaps over 1.2 eV, it missed the refractive index measured below the gap by 3% on average, while Abbe numbers were about a quarter too high, and absorption near the edge was often only half the measured."}, "notes": ["The onsets share the error of HSE06's gap. In our tests on 19 crystals other than halides to which it gave over 6 eV, HSE06 missed the measured gap, mostly an edge of absorption, by 0.65 eV on average, and was usually too narrow.", "Coordinates of k are in the reciprocal axes of the conventional cell.", "The remaining notes are on the crystal's structure and ground state.", "The gap in r²SCAN is typically 20 to 30% too narrow, by our tests."], "structure": {"cell": {"a": 10.565, "c": 9.878}, "sites": [["Li", "8d", 0.0645, 0.25, 0.125], ["Ga", "8d", 0.788, 0.25, 0.125], ["Se", "16e", 0.0536, 0.7254, 0.841], ["O", "16e", 0.0726, 0.7061, 0.253], ["O", "16e", 0.0825, 0.2046, 0.7906], ["O", "16e", 0.1596, 0.6827, 0.4978]], "relaxed_in": "r²SCAN", "starting_structure": "a measured one from the Crystallography Open Database"}, "values": {"refractive_index_at_long_wavelengths": 1.78, "electronic_permittivity": 3.18, "refractive_index_at_589_nm": 1.81, "refractive_index_at_589_nm_by_polarisation": {"across c": 1.79, "along c": 1.86}, "birefringence_at_long_wavelengths": 0.065, "birefringence_at_589_nm": 0.069, "abbe_number": 40, "onset_of_direct_absorption_at_1_per_μm_eV": 6.14, "onset_above_band_gap_eV": 0.02, "onset_of_direct_absorption_at_10_per_μm_eV": 6.22, "direct_absorption_at_589_nm_per_μm": 0, "efficiency_of_an_ideal_solar_cell_0.5_μm_thick_by_direct_absorption_percent": 0.0}, "ground_state": {"method": "r²SCAN", "program": "dft", "energy_above_hull_meV_per_atom": 0, "magnetic_order": "none"}, "notes_on_the_results": {"notes": ["Every transition is moved up by 1.07 eV, which makes the least direct gap 6.14 eV, as in HSE06. The band gap in HSE06 is 6.12 eV, and without phonons nothing is absorbed between the two.", "The transition across r²SCAN's least direct gap, at a point near k = (0.38, 0, 0), is weak: its Kane energy 2|p|²/m is 0.18 eV, as a mean over polarisations (0.16 across c and 0.21 along c). The first transition at that point whose mean Kane energy is 1 eV or more lies 0.38 eV higher. But absorption is strong just above that gap, so the transition across the least direct gap doesn't describe the edge.", "Up to 13 eV, the mean ε₂, smoothed by 0.1 eV, has peaks of 4.5 at 7.2 eV, 3.8 at 8.0 eV, 2.8 at 11.1 eV and 2.6 at 12.6 eV."]}, "run_times": {"this_property": ["HSE06 single point with band energies (40 atoms, 16 k-points, bands at 3 k-points): 73 s on 16 vCPUs (AMD EPYC).", "r²SCAN single point with independent-particle optics (40 atoms, 32 k-points, 286 bands, k·p interpolation between the k-points): 2.9 min on 4 vCPUs (AMD EPYC).", "r²SCAN single point with independent-particle optics (40 atoms, 32 k-points, 1 k-point for the optics, 75 empty bands): 2.1 min on 4 vCPUs (AMD EPYC).", "Together these used 39 vCPU-minutes."]}}